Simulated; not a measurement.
{"formula": "ZnFe2F6", "space_group": "P2_1/c", "property": "magnetic ordering temperature, exchange couplings and magnons", "method": {"name": "r²SCAN+U (U = 2.5 eV on Fe) fit to collinear orders' energies, with a classical Monte Carlo", "program": "The DFT code and UppASD 6.0.2", "known_error": "On oxides and fluorides with a U it was mostly too low, and came within a quarter of the measured ordering temperature for 7 of 9 in our first test but only 1 of 11 in a second, where it gave 0.1 to 2 times the measured one, and it was far too high for a ferromagnetic iodide."}, "notes": ["The couplings are from the energies of collinear orders, with the relaxed crystal held. 23 runs were made, in cells of up to 36 atoms. The k-meshes have 24 to 48 points.", "The magnons are from linear spin-wave theory without anisotropy.", "The Curie–Weiss temperature is much rougher than an ordering temperature, and can have the wrong sign where couplings compete.", "A coupling's neighbours are the number of such pairs that an atom of its first site has, on average.", "With the same couplings, quantum spins S would have mean-field and Curie–Weiss temperatures (S + 1)/S times as large as these classical ones.", "With a U the couplings and magnons may still be too strong. Classical spins order too low, which can hide that in the temperature.", "The remaining notes are on the crystal's structure and ground state.", "In our tests on five chlorides and bromides, the gap in r²SCAN with a U was up to 1.5 eV too narrow. We have tested no fluoride, whose gap may be several eV too narrow.", "r²SCAN+U can choose the wrong magnetic order, or give one to a crystal that really has none."], "caution": "Some of these results are doubtful; see the notes after them.", "values": {"neel_temperature_K": 18, "mean_field_temperature_K": 32, "curie_weiss_temperature_K": -31, "model_keeps_the_order": true, "magnon_bandwidth_meV": 4.3, "fastest_magnon_speed_km_per_s": 1.8, "slowest_magnon_speed_km_per_s": 0.4, "mean_spins_with_what_they_induce_μB": {"Fe": 4.0}, "chief_couplings": [{"pair": "Fe–Fe", "distance_Å": 3.25, "neighbours": 1, "spins": "opposed", "J_meV": 0.21}, {"pair": "Fe–Fe", "distance_Å": 3.76, "neighbours": 2, "spins": "opposed", "J_meV": -2.12}, {"pair": "Fe–Fe", "distance_Å": 3.84, "neighbours": 2, "spins": "opposed", "J_meV": -1.97}, {"pair": "Fe–Fe", "distance_Å": 4.82, "neighbours": 2, "spins": "parallel", "J_meV": -0.01}, {"pair": "Fe–Fe", "distance_Å": 5.45, "neighbours": 1, "spins": "opposed", "J_meV": -0.07}, {"pair": "Fe–Fe", "distance_Å": 5.45, "neighbours": 2, "spins": "parallel", "J_meV": 0.04}, {"pair": "Fe–Fe", "distance_Å": 5.62, "neighbours": 2, "spins": "parallel", "J_meV": 0.04}, {"pair": "Fe–Fe", "distance_Å": 5.62, "neighbours": 2, "spins": "parallel", "J_meV": 0.0}, {"pair": "Fe–Fe", "distance_Å": 5.72, "neighbours": 2, "spins": "parallel", "J_meV": 0.04}, {"pair": "Fe–Fe", "distance_Å": 5.72, "neighbours": 2, "spins": "parallel", "J_meV": 0.01}, {"pair": "Fe–Fe", "distance_Å": 5.8, "neighbours": 1, "spins": "opposed", "J_meV": -0.01}, {"pair": "Fe–Fe", "distance_Å": 6.29, "neighbours": 1, "spins": "opposed", "J_meV": -0.15}, {"pair": "Fe–Fe", "distance_Å": 7.27, "neighbours": 2, "spins": "parallel", "J_meV": -0.03}, {"pair": "Fe–Fe", "distance_Å": 7.27, "neighbours": 1, "spins": "opposed", "J_meV": 0.0}]}, "structure": {"cell": {"a": 5.442, "b": 4.821, "c": 10.149, "beta": 121}, "sites": [["Zn", "2a", 0, 0, 0], ["Fe", "4e", 0.3155, 0.0013, 0.8132], ["F", "4e", 0.0044, 0.2256, 0.1687], ["F", "4e", 0.3223, 0.1981, 0.9967], ["F", "4e", 0.3331, 0.7282, 0.6705]], "relaxed_in": "r²SCAN+U (U = 2.5 eV on Fe)", "starting_structure": "a calculated one from the Alexandria database"}, "ground_state": {"method": "r²SCAN+U", "program": "dft", "energy_above_hull_meV_per_atom": 48, "magnetic_order": "antiferromagnetic"}, "notes_on_the_results": {"notes": ["They are fitted to E = −Σ J e·e over pairs of unit vectors, so a positive J favours parallel spins. There are 14 couplings, out to 7.3 Å, which take in those of longer bonds. The fit has no separate term for 3 bonds within that reach, the shortest at 5.82 Å, so their couplings are either missing or taken in by others. The fit misses the energies by 0.00 meV per spin, where those energies span 8.4 meV per spin.", "All of one atom's couplings add up to: Fe +8.36 meV. In such a sum each counts as positive where it favours this order. In the model, parallel spins lie 8.2 meV per spin above this order, with the structure held.", "In the model this order is stable against every small turn, so no spiral, canting or other order lies lower.", "In one direction its order has next to no stiffness, since its layers or chains are hardly coupled or since couplings cancel, and a lone layer or chain of such spins never quite orders. So the Monte Carlo's figure is only an estimate: the temperature at which the order spreads across the finite sample that was simulated, or across one of its layers. Whether and where the real crystal orders would depend on its anisotropy and on quantum fluctuations, which are left out.", "The remaining notes are on the crystal's structure and ground state.", "Another structure of this formula, one from Alexandria in space group P4_2/mnm, lies 45 meV per atom below the crystal."]}, "run_times": {"this_property": ["r²SCAN+U single point, 3 runs (18 atoms, 48 k-points, spin-polarised): 23 to 40 s each on 4 vCPUs (AMD EPYC), summing to 92 s.", "r²SCAN+U single point, 20 runs (spin-polarised): from 9 s (18 atoms, 48 k-points) to 31 s (36 atoms, 32 k-points) on 16 vCPUs (AMD EPYC), summing to 6.0 min.", "UppASD, classical Heisenberg Monte Carlo temperature scan with the model's ground state and spin waves (4 spins and 46 couplings per cell, supercells of some thousands of spins): 40 s on 16 vCPUs (AMD EPYC).", "Together these used 1.9 vCPU-hours."]}}